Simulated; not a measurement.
{"formula": "GaOF", "space_group": "P4_12_12", "property": "Seebeck coefficient against doping and temperature", "of": {"carriers": "holes"}, "method": {"name": "Boltzmann equation at a constant relaxation time, on r²SCAN's bands with spin–orbit coupling", "program": "The DFT code and BoltzTraP2 26.3.1", "known_error": "In our only tests with gaps over 1 eV in r²SCAN, on three oxides and TiCoSb, whose gaps reach 2.2 eV, it fell short of all 14 measured coefficients, typically by a third."}, "notes": ["BoltzTraP2 interpolated the bands from 83 k-points that symmetry leaves distinct, and misses further points near the edges by about 1 meV.", "Each mass is that of one parabolic band with as many holes and the same conductivity or Seebeck coefficient.", "The values without an axis are for grains of all orientations side by side.", "While one sign of carrier conducts, the coefficient depends on how the relaxation time changes with energy, and not on its length. The second set of values has scattering in proportion to the density of states, which in doped crystals missed measurements by more, nearly always falling short, and sometimes had the wrong sign.", "Doping only moves the Fermi level in the static crystal's bands, which is crude at 10²¹ per cm³. Phonon drag and polarons are left out, and whether the crystal can be so doped or so heated isn't calculated.", "The remaining notes are on the crystal's structure and ground state.", "The gap in r²SCAN is typically 20 to 30% too narrow, by our tests."], "caution": "Some of these results are doubtful; see the notes after them.", "values": {"net_doping_per_cm3": [1e+18, 1e+19, 1e+20, 1e+21], "seebeck_coefficient_microvolt_per_K": {"300 K": [664, 466, 272, 107], "600 K": [762, 564, 367, 181], "900 K": [815, 616, 419, 226]}, "seebeck_coefficient_with_scattering_by_density_of_states_microvolt_per_K": {"300 K": [600, 403, 211, 54], "600 K": [693, 494, 298, 112], "900 K": [751, 552, 355, 163]}, "seebeck_coefficient_by_axis_microvolt_per_K": {"a": {"300 K": [664, 466, 272, 105], "600 K": [756, 557, 360, 173], "900 K": [806, 607, 409, 215]}, "c": {"300 K": [668, 470, 278, 126], "600 K": [807, 609, 413, 235], "900 K": [865, 666, 469, 276]}}, "conductivity_over_relaxation_time_1e18_per_ohm_m_s": {"300 K": [0.0081, 0.081, 0.79, 6.9], "600 K": [0.0061, 0.061, 0.6, 5.3], "900 K": [0.0044, 0.043, 0.43, 4.0]}, "conductivity_over_relaxation_time_by_axis_1e18_per_ohm_m_s": {"a": {"300 K": [0.011, 0.11, 1.1, 9.2], "600 K": [0.008, 0.079, 0.78, 6.9], "900 K": [0.0055, 0.055, 0.54, 4.9]}, "c": {"300 K": [0.0025, 0.025, 0.25, 2.2], "600 K": [0.0023, 0.023, 0.23, 2.2], "900 K": [0.0021, 0.021, 0.21, 2.0]}}, "fermi_level_below_the_valence_band_top_eV": {"300 K": [-0.14, -0.08, -0.01, 0.08], "600 K": [-0.34, -0.22, -0.1, 0.04], "900 K": [-0.57, -0.39, -0.21, -0.02]}, "conductivity_mass_in_electron_masses": {"300 K": [3.5, 3.5, 3.5, 4.1], "600 K": [4.6, 4.7, 4.7, 5.3], "900 K": [6.5, 6.5, 6.5, 7.1]}, "seebeck_mass_in_electron_masses": {"300 K": [3.8, 3.8, 3.8, 3.9], "600 K": [4.0, 4.0, 4.0, 4.1], "900 K": [4.0, 4.0, 4.0, 4.0]}, "highest_power_factor_over_relaxation_time_1e10_W_per_m_K2_s": {"300 K": 8.4, "600 K": 18, "900 K": 20}, "doping_at_that_power_factor_per_cm3": {"300 K": 5e+20, "600 K": 1e+21, "900 K": 1e+21}, "seebeck_coefficient_at_that_power_factor_microvolt_per_K": {"300 K": 148, "600 K": 181, "900 K": 226}, "gap_of_these_bands_eV": 3.79}, "structure": {"cell": {"a": 4.886, "c": 5.604}, "sites": [["Ga", "4a", 0.0648, 0.0648, 0], ["O", "4a", 0.3328, 0.3328, 0], ["F", "4a", 0.6895, 0.6895, 0]], "relaxed_in": "r²SCAN", "starting_structure": "a calculated one, made by putting other elements into a structure from the Materials Project or the Crystallography Open Database and relaxing it with the learned potential PET-OMat"}, "ground_state": {"method": "r²SCAN", "program": "dft", "energy_above_hull_meV_per_atom": 14, "magnetic_order": "none"}, "notes_on_the_results": {"notes": ["The bands have a gap of 3.79 eV, against a gap of 3.79 eV without spin–orbit coupling.", "Within 0.3 eV of their top, the valence bands have maxima at Γ (one valley) and at Z (one valley, 0.12 eV lower). Valleys with a barrier of under 15 meV between them count as one.", "The highest power factor is sought among the dopings of 10¹⁷ to 10²¹ per cm³ that give the coefficient the carriers' own sign, and leave the Fermi level within 0.5 eV of the gap. At 600 and 900 K it is still rising at one of those limits."]}, "run_times": {"this_property": ["r²SCAN+SOC single point with band energies, 3 runs (12 atoms, 64 k-points): from 14 s (bands at 42 k-points) to 25 s (bands at 45 k-points) on 16 vCPUs (Intel Xeon), summing to 54 s.", "BoltzTraP2, band interpolation and Boltzmann transport (12 atoms, 14 bands, 83 irreducible k-points): 6 s on 4 vCPUs (AMD EPYC).", "BoltzTraP2, band interpolation and search for valleys (12 atoms, 14 bands, 83 irreducible k-points): 3 s on 4 vCPUs (AMD EPYC).", "Together these used 15 vCPU-minutes."]}}